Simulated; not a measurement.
{"formula": "Ca2RhIr3", "space_group": "R-3m", "property": "orbital make-up of the electronic states", "method": {"name": "r²SCAN, with Löwdin's projections of the states", "program": "our DFT code", "known_error": "In our tests on 61 crystals, our DFT code and VASP agreed within 0.05 eV on a centre and 1 point on a share nine times in ten, but another choice of orbitals often changes a share by 10 to 60% of itself, and typically moves a centre by 0.1 eV, or by 0.3 for an early metal's d and 0.7 for a metal's p."}, "notes": ["Our DFT code projects the states on free atoms' orbitals, made orthogonal by Löwdin's method, and our own script averages over energy, so counts and shares are approximate.", "A shell's centre is the mean energy of the middle 80% of its filled states, over all its element's atoms, and its marks are the means around their 10% and 90% points. Its count includes its share of the bonds, so a formally empty shell has one too.", "Energies are from the Fermi level, and states are counted down to −12 eV. A shell may have gaps between its marks, so its centre is a mean and needn't be a level. Weight in a distant band can pull a mark far out, and the centre too.", "Densities of states are of both spins, and are converged to about 5%, except beside narrow peaks and in dips. Those at the Fermi level are averaged over about 0.1 eV, so beside a steep edge they take in its tail.", "The rest of the states lies in shells that aren't named, such as most elements' outer s, or in no orbital, as between the atoms. Most metals' empty p shells aren't projected on, so their neighbours' counts and shares take in part of that weight.", "The empty d shell of Ca is projected on for the shares, and not for the counts.", "The d shell of Ca is wide enough to take in part of the neighbours' states, so its weight at the Fermi level can be too high.", "These states are calculated without spin–orbit coupling, which would split Ir 5d."], "caution": "The crystal's structure or ground state is in some doubt; see the notes after the results.", "structure": {"cell": {"a": 5.279, "c": 13.226}, "sites": [["Ca", "6c", 0, 0, 0.3759], ["Rh", "3a", 0, 0, 0], ["Ir", "9d", 0.5, 0, 0.5]], "relaxed_in": "r²SCAN", "starting_structure": "a calculated one from the Alexandria database"}, "values": {"filled_shells": {"Rh 4d": {"electrons_per_atom": 8.5, "centre_eV": -2.25, "lower_mark_eV": -4.5, "upper_mark_eV": -0.5}, "Ir 5d": {"electrons_per_atom": 8.1, "centre_eV": -2.73, "lower_mark_eV": -4.9, "upper_mark_eV": -0.5}}, "states_at_the_fermi_level_per_eV_per_atom": 0.72, "mean_states_per_eV_per_atom_in_ranges_from_the_fermi_level": {"−1.5 to 0 eV": 1.2, "−0.3 to 0 eV": 0.82, "0 to 0.3 eV": 0.74, "0 to 1.5 eV": 0.56}, "shares_at_the_fermi_level_percent": {"Ir 5d": 68, "Rh 4d": 21, "Ca 3d": 4, "the rest": 6}, "states_at_the_fermi_level_per_eV_per_atom_of_its_element": {"Ca 3d": 0.079, "Rh 4d": 0.92, "Ir 5d": 0.98}}, "ground_state": {"method": "r²SCAN", "program": "our DFT code", "energy_above_hull_meV_per_atom": 8, "magnetic_order": "antiferromagnetic", "kind_of_order_is_decided_in_this_method": false}, "notes_on_the_results": {"notes": ["Within 1.5 eV of the Fermi level the density of states, per eV and atom and averaged over about 0.1 eV, is highest (1.82) at −0.60 eV. Within 1.5 eV of the Fermi level it is lowest (0.33) at +0.75 eV.", "The remaining notes are on the crystal's structure and ground state.", "The magnetic order is undecided, since the lowest states are too close to rank with confidence. DFT often gives a metal weak moments that the real one lacks, so this one's may not be real.", "Spin–orbit coupling takes the ground state's density of states at the Fermi level from 0.72 to 0.88 per eV per atom. So large a change may come from a sharp peak, and is then unreliable.", "The moments vanish in a run with spin–orbit coupling, so the magnetic order that is given may exist only without it."]}, "run_times": {"this_property": ["Our DFT code, r²SCAN single point with density of states, 2 runs (12 atoms, 8×8×8 k-mesh, 15×15×15 k-mesh for the density of states, spin-polarised): 49 to 63 s each on 16 vCPUs (AMD EPYC).", "Of these, the runs added for the analysis of the shells (methods run: r²SCAN) used 17 vCPU-minutes.", "Of these, the runs added for the analysis of the Fermi level (methods run: r²SCAN) used 13 vCPU-minutes.", "A calculation may also rest on runs that weren't added for it."]}}